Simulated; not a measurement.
{"formula": "NpF5", "space_group": "C2/c", "property": "relaxed structure and formation energy", "method": {"name": "r²SCAN+rVV10", "program": "dft", "known_error": "On compounds of Pa to Cm in our tests, with or without rVV10, it missed over 50 measured formation enthalpies by 0.07 to 0.08 eV per atom and 147 volumes by 2.2% on average."}, "notes": ["A learned potential took the relaxation's first steps, and DFT finished it. No distortion of lower symmetry was looked for, except any that an order of spins or orbitals brings, so the crystal may be unstable against one.", "The values with spin–orbit coupling rest on a further run, with no atom moved and the spins started along c. All the others leave it out. With Pa to Cm we haven't tested the coupling's effect on the formation energy against measurement, and it can differ much between functionals and between programs.", "The hull is built from a list of measured and predicted phases of these elements, in the same method. Most of those were relaxed by a learned potential and then loosely by DFT, which in a few left the potential's cell as it was.", "In our tests the cohesive energies of Th to Cm missed by up to 1 eV per atom.", "A label such as F1 counts that element's sites, in the structure's order.", "The formation energy is relative to α-Np and F₂ molecules.", "A partly filled 5f shell has several states in r²SCAN, and a calculation can end in one that is up to 0.1 eV per atom above the lowest, with another gap and another ranking of the magnetic orders.", "The moments on neptunium are the spins alone, without the orbital moment, which opposes the spin and is usually as large or larger. The real moments on neptunium, and their order, may be quite different, or they may vanish.", "Neptunium has no stable isotope, so this crystal is radioactive.", "r²SCAN+rVV10 can choose the wrong magnetic order, or give one to a crystal that really has none."], "caution": "Some of these results are doubtful; see the notes after them.", "structure": {"cell": {"a": 7.574, "b": 6.238, "c": 8.996, "beta": 118.49}, "sites": [["Np", "4a", 0, 0, 0], ["F", "4e", 0, -0.0083, 0.25], ["F", "8f", 0.0959, 0.3035, 0.0313], ["F", "8f", 0.2813, 0.1133, 0.6311]], "relaxed_in": "r²SCAN+rVV10", "before_relaxation": {"source": "a calculated one from the Alexandria database", "space_group": "C2/c", "cell": {"a": 9.034, "b": 6.452, "c": 8.951, "beta": 117.33}, "sites": [["Np", "4a", 0, 0, 0], ["F", "4e", 0, 0.038, 0.25], ["F", "8f", 0.0842, 0.2904, 0.0079], ["F", "8f", 0.2367, 0.1037, 0.6237]]}}, "values": {"formation_energy_eV_per_atom": -3.551, "energy_above_hull_meV_per_atom": 43, "cohesive_energy_eV_per_atom": 5.11, "band_gap_eV": 1.36, "gap_is_direct": true, "least_direct_gap_eV": 1.36, "density_g_per_cm3": 5.9, "volume_Å3_per_atom": 15.56, "magnetic_order": "ferromagnetic", "kind_of_order_is_decided_in_this_method": false, "net_moment_μB_per_formula_unit": 2.0, "formation_energy_with_spin_orbit_eV_per_atom": -3.581, "band_gap_with_spin_orbit_eV": 1.31, "dimensions_of_bonding": 1, "is_polar": false, "nearest_neighbours_Å": {"Np–F": 2.0}, "neighbours": {"Np": "6 F (2 at 2.00, 2 at 2.01 and 2 at 2.25 Å) [NpF₆ octahedron, uneven bonds, angles 85 to 95°]", "F1": "2 Np at 2.25 Å (177° apart)", "F2": "1 Np at 2.00 Å", "F3": "1 Np at 2.01 Å"}, "lowest_mixture_of_other_formulas": [{"formula": "Np2F9", "space_group": "I-43m", "share_of_atoms": 0.611, "formation_energy_eV_per_atom": -3.777, "structure_is_by_analogy": true}, {"formula": "NpF6", "space_group": "Pnma", "share_of_atoms": 0.389, "formation_energy_eV_per_atom": -3.305, "structure_is_from": "the Materials Project"}], "energy_above_that_mixture_meV_per_atom": 43}, "notes_on_the_results": {"notes": ["The lowest orders that were compared lie within 1 meV per magnetic atom of each other, so in this method the crystal would order only below about 10 K, if at all, unless other pairs of spins couple more strongly.", "Through its 6 F, Np shares corners with 2 Np (Np–F–Np 177°).", "The strongest bonds, judged by their lengths, form chains, and the shortest contact between those is F–F at 2.73 Å.", "Another structure of this formula, one from the Materials Project in space group I4/m, lies 20 meV per atom below the crystal. That structure has a formation energy of −3.571 eV per atom and 14.9 Å³ per atom, and is listed with 6 atoms in its primitive cell. On its own mesh of k-points, that structure's gap is 1.5 eV in r²SCAN+rVV10 (a full calculation may find another magnetic order, and a gap that differs by about 1 eV).", "The magnetic order is undecided, since the lowest states are too close to rank with confidence.", "The gap depends on the order: in r²SCAN+rVV10 and on the same k-points, another state, with opposed spins and no net moment, has a gap that is 0.06 eV wider.", "The band gap is direct, at Γ. Both edges of the gap belong to the majority spin. r²SCAN puts the filled 5f levels of neptunium too high and the empty ones too low, so the real gap may be much wider than r²SCAN's, as it was by 1.5 to 2 eV in our tests of three dioxides."]}, "run_times": {"relaxation_and_ground_state": ["The learned potential PET-OMat, first guess at the structure, which DFT may not use (12 atoms): 11 s on 4 vCPUs (Intel Xeon).", "r²SCAN+rVV10 single point, 7 runs (12 atoms): from 16 s (45 k-points, light settings) to 2.1 min (48 k-points, spin-polarised) on 4 vCPUs (Intel Xeon), summing to 6.9 min.", "r²SCAN+rVV10 single point, 29 runs (spin-polarised): from 6 s (12 atoms, 45 k-points, light settings) to 11 min (24 atoms, 60 k-points, light settings) on 16 vCPUs, summing to 36 min.", "r²SCAN+rVV10 relaxation, 6 runs (spin-polarised): from 30 s (12 atoms, 243 k-points, 2 steps) to 5.7 min (12 atoms, 48 k-points, 18 steps) on 16 vCPUs, summing to 14 min.", "r²SCAN+rVV10 relaxation (12 atoms, 243 k-points, spin-polarised, 2 steps): 6.0 min on 32 vCPUs (Intel Xeon).", "r²SCAN+rVV10 single point with band energies, 2 runs (12 atoms, 240 k-points, spin-polarised): 1.7 min (bands at 5 k-points) and 2.3 min (bands at 121 k-points) on 16 vCPUs (Intel Xeon).", "r²SCAN+rVV10 single point with band energies (12 atoms, 45 k-points, bands at 16 k-points, spin-polarised): 1.7 min on 4 vCPUs (Intel Xeon).", "r²SCAN+rVV10+SOC single point with band energies (12 atoms, 45 k-points, bands at 16 k-points): 88 s on 16 vCPUs (Intel Xeon).", "Together these used 19 vCPU-hours."]}}